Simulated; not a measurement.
{"material": "amorphous Al₀.₉Er₀.₁O₁.₅ on GaN", "family": "amorphous insulators on GaN and silicon carbide", "design": {"channel": "GaN", "host": "Al", "guest": "Er", "share": 0.1, "nitrogen": 0}, "what": "one cell of amorphous Al₀.₉Er₀.₁O₁.₅", "formula": "Al43Er5O72", "method": "Quenched from the melt with the learned potential PET-MAD, which also gave the vibrations, and relaxed with its cell in r²SCAN (our DFT code). The gap with vibrations is from one snapshot, so its difference from the gap at rest is noisy. A gap is at Γ. It passes over one filled level for every 20 anions, and up to as many empty ones that are spread over fewer than ten atoms. Our DFT code is version 0.2.0, and VASP is version 6.6.1, in our patched build r10. PET-MAD gives forces in two ways, as the gradient of its energy and by a quicker direct prediction, which needn't agree with it. This cell was quenched with the gradient, and the glasses in the method's own check against measurements with the direct forces. The optical permittivity is from r²SCAN in VASP.", "check_against_measurements": {"summary": "Barriers for holes were compared with 18 photoemission values from three groups, mostly of simple oxides on GaN. A change of insulator within one group's values was 0.63 eV off, against 1.03 eV for predicting no change, but among the metal oxides alone it was hardly better than predicting no change. Barriers for electrons failed the same check (1.6 eV off, no better than no change), and oxynitrides, the interface's own dipole and the other properties are unchecked.", "properties": {"barrier for holes": {"bar": "missed, with an error in a change of 0.63 eV, where 0.5 was allowed and predicting no change gives 1.03", "least_change_taken_as_resolved": "0.65 eV"}}, "failed": {"barrier for electrons": "an error in a change of 1.63 eV, against a bar of 0.50 and 1.60 for predicting no change"}}, "known_limit": "Against 12 measured cases on GaN and SiC, ten of this method's conduction edges were within about 0.8 eV, as often high as low. MgO's was about 3 eV too low, and that of an oxide of Al and Ti 1.5 eV too high. So a change in the barrier for electrons between insulators was no better than predicting none. Where our DFT code holds a lanthanide's 4f shell in the core, it uses pslibrary's PAW files with an added f projector. That projector was set by agreement with VASP, so a repeat in VASP isn't wholly independent.", "caveats": ["The learned potential treated Er as Y. DFT has Er with its 4f shell in the core, so the edges leave out any 4f levels.", "By our own rule, a cell is partly crystallised if its cations' strongest Bragg peak is over half a perfect crystal's. Glassy ones have 0.15 to 0.4 of it, and some lie between.", "The hybrid's gaps of these glasses can miss those of real films by about 2 eV either way. Silica's is 9.9 eV against a measured 8.9 (Afanas'ev and Stesmans, 2000), and MgO's barriers on GaN are 2.3 eV for holes and 0.1 for electrons, against a measured 1.2 and 2.8 (Supardan and colleagues, 2019)."], "quench_ps": 13.8, "partly_crystallised": false, "density_g_cm3": 3.755, "optical_permittivity_zz": 2.834, "gap_ev": {"r2scan": 4.276, "hse06": 5.354, "dielectric_dependent_pbe0": 7.114, "dielectric_dependent_pbe0_with_vibrations": 6.958}, "cations": {"Al": {"anions_around": 4.442, "median_bond_angstrom": 1.797}, "Er": {"anions_around": 7.0, "median_bond_angstrom": 2.272}}, "largest_force_left_ev_angstrom": 0.026, "structure_from_learned_potential": {"lattice_angstrom": [[11.208, 0.0, 0.0], [0.0, 11.208, 0.0], [0.0, 0.0, 11.208]], "sites_fractional": [["O", 0.1555, 0.2245, 0.8813], ["O", 0.3409, 0.777, 0.1534], ["O", 0.906, 0.7628, 0.5579], ["O", 0.4901, 0.6429, 0.6788], ["O", 0.4079, 0.6308, 0.9582], ["Al", 0.8628, 0.1222, 0.6481], ["Al", 0.7831, 0.8698, 0.5906], ["O", 0.7672, 0.3922, 0.1541], ["O", 0.0891, 0.4418, 0.2105], ["Er", 0.4568, 0.8053, 0.5699], ["O", 0.5604, 0.9985, 0.338], ["O", 0.0703, 0.1267, 0.332], ["Al", 0.2656, 0.8975, 0.2517], ["O", 0.832, 0.5674, 0.3346], ["Al", 0.0621, 0.6303, 0.8804], ["O", 0.8851, 0.9998, 0.1994], ["Al", 0.5642, 0.0904, 0.0048], ["O", 0.9624, 0.2311, 0.1463], ["O", 0.5148, 0.2011, 0.4092], ["Al", 0.0356, 0.1288, 0.8538], ["Al", 0.4411, 0.0594, 0.4262], ["Er", 0.0618, 0.3489, 0.0119], ["Al", 0.4337, 0.3849, 0.6724], ["Al", 0.3976, 0.693, 0.2846], ["Al", 0.5093, 0.4593, 0.1949], ["O", 0.3982, 0.3699, 0.5167], ["O", 0.29, 0.5714, 0.3323], ["O", 0.7507, 0.8236, 0.4202], ["Al", 0.7581, 0.421, 0.3173], ["O", 0.8024, 0.0171, 0.5463], ["Er", 0.0724, 0.0468, 0.1294], ["O", 0.859, 0.4065, 0.6621], ["O", 0.1295, 0.6707, 0.0571], ["Al", 0.167, 0.0607, 0.4407], ["O", 0.085, 0.9397, 0.492], ["Al", 0.2461, 0.3251, 0.5174], ["Er", 0.8816, 0.0757, 0.3826], ["O", 0.286, 0.7891, 0.3729], ["O", 0.6096, 0.7692, 0.8542], ["O", 0.5053, 0.7615, 0.3822], ["Al", 0.2417, 0.4358, 0.269], ["Al", 0.7786, 0.2345, 0.8793], ["Al", 0.2717, 0.7144, 0.0056], ["Al", 0.3595, 0.9714, 0.0214], ["O", 0.1412, 0.6782, 0.5474], ["Al", 0.8735, 0.4896, 0.7995], ["O", 0.1861, 0.3338, 0.3745], ["O", 0.383, 0.241, 0.7283], ["O", 0.4327, 0.0115, 0.5732], ["O", 0.5089, 0.9437, 0.0542], ["Al", 0.9663, 0.9029, 0.8189], ["O", 0.7675, 0.3921, 0.8965], ["Al", 0.6227, 0.8509, 0.3362], ["Al", 0.8437, 0.72, 0.9907], ["Al", 0.3093, 0.2139, 0.8672], ["O", 0.3021, 0.0189, 0.3643], ["O", 0.371, 0.3828, 0.1981], ["O", 0.7697, 0.8661, 0.9891], ["O", 0.0323, 0.9939, 0.9402], ["O", 0.7302, 0.6186, 0.0204], ["Al", 0.2359, 0.8861, 0.7874], ["Al", 0.0529, 0.7371, 0.1762], ["O", 0.195, 0.4258, 0.6217], ["Al", 0.0664, 0.2781, 0.2705], ["O", 0.5921, 0.4129, 0.3191], ["O", 0.3993, 0.4774, 0.7923], ["O", 0.9807, 0.0576, 0.7299], ["O", 0.639, 0.8226, 0.632], ["O", 0.9988, 0.4889, 0.4893], ["O", 0.0578, 0.6531, 0.3118], ["Al", 0.0876, 0.5364, 0.6106], ["O", 0.9322, 0.206, 0.5314], ["O", 0.3886, 0.1237, 0.9711], ["O", 0.6123, 0.0371, 0.867], ["Al", 0.7125, 0.4648, 0.0217], ["Al", 0.8032, 0.2338, 0.1404], ["O", 0.5538, 0.4416, 0.0386], ["O", 0.7121, 0.1806, 0.0202], ["Al", 0.9846, 0.5091, 0.3291], ["O", 0.282, 0.8615, 0.9385], ["O", 0.2175, 0.6421, 0.8556], ["O", 0.4993, 0.612, 0.1957], ["O", 0.6732, 0.8279, 0.1949], ["O", 0.7382, 0.5712, 0.7591], ["Al", 0.3654, 0.6422, 0.7821], ["Al", 0.8085, 0.8813, 0.143], ["O", 0.7397, 0.3727, 0.4718], ["Al", 0.5874, 0.1476, 0.2777], ["Al", 0.0558, 0.8138, 0.5798], ["Al", 0.7178, 0.4713, 0.6215], ["Al", 0.1866, 0.6742, 0.3985], ["O", 0.238, 0.1649, 0.5429], ["O", 0.7024, 0.6062, 0.5426], ["O", 0.1905, 0.239, 0.1438], ["Al", 0.4261, 0.468, 0.9458], ["Al", 0.9, 0.3567, 0.5134], ["O", 0.2689, 0.039, 0.7723], ["O", 0.3291, 0.7879, 0.7135], ["Al", 0.3511, 0.2418, 0.1086], ["O", 0.8185, 0.8937, 0.7543], ["O", 0.1112, 0.8738, 0.221], ["O", 0.9336, 0.231, 0.9141], ["O", 0.9696, 0.5088, 0.9389], ["O", 0.2698, 0.0109, 0.1388], ["Al", 0.6373, 0.6852, 0.7188], ["Al", 0.5576, 0.3468, 0.4666], ["O", 0.3395, 0.3386, 0.9729], ["O", 0.5831, 0.3878, 0.6255], ["O", 0.9232, 0.3526, 0.3394], ["Al", 0.8062, 0.6767, 0.4531], ["O", 0.7598, 0.1876, 0.7375], ["O", 0.0082, 0.5723, 0.7379], ["Al", 0.3381, 0.1065, 0.6534], ["Al", 0.6902, 0.9067, 0.8501], ["Er", 0.5644, 0.7469, 0.0476], ["O", 0.9051, 0.7546, 0.1339], ["O", 0.7384, 0.1813, 0.2755], ["O", 0.9588, 0.7519, 0.8918], ["O", 0.5038, 0.1788, 0.1487], ["O", 0.0914, 0.8502, 0.7309]]}, "structure_after_r2scan": {"lattice_angstrom": [[11.083, -0.074, -0.064], [-0.074, 11.059, -0.09], [-0.064, -0.09, 11.362]], "sites_fractional": [["O", 0.1553, 0.2266, 0.8842], ["O", 0.3411, 0.7815, 0.1534], ["O", 0.9056, 0.7642, 0.5597], ["O", 0.4856, 0.6382, 0.6701], ["O", 0.4102, 0.6327, 0.962], ["Al", 0.866, 0.1249, 0.6468], ["Al", 0.7813, 0.8707, 0.5931], ["O", 0.7662, 0.391, 0.1557], ["O", 0.0874, 0.4425, 0.2119], ["Er", 0.4541, 0.8031, 0.5696], ["O", 0.5567, 0.9959, 0.3373], ["O", 0.0663, 0.1262, 0.3297], ["Al", 0.2656, 0.9028, 0.2498], ["O", 0.8305, 0.5686, 0.3362], ["Al", 0.0644, 0.628, 0.8798], ["O", 0.8846, 0.9996, 0.1996], ["Al", 0.5648, 0.0896, 0.0039], ["O", 0.9613, 0.2303, 0.1446], ["O", 0.5158, 0.2013, 0.41], ["Al", 0.0343, 0.1292, 0.8554], ["Al", 0.4401, 0.059, 0.4273], ["Er", 0.0617, 0.3462, 0.0146], ["Al", 0.4367, 0.3882, 0.6735], ["Al", 0.3977, 0.6956, 0.2828], ["Al", 0.5102, 0.4601, 0.1951], ["O", 0.3989, 0.3741, 0.518], ["O", 0.2906, 0.5741, 0.3336], ["O", 0.7514, 0.8251, 0.4203], ["Al", 0.7574, 0.4192, 0.3176], ["O", 0.8036, 0.0171, 0.5465], ["Er", 0.0703, 0.0482, 0.1286], ["O", 0.8626, 0.4031, 0.6602], ["O", 0.1314, 0.6663, 0.0564], ["Al", 0.1643, 0.0651, 0.4386], ["O", 0.0818, 0.9434, 0.4912], ["Al", 0.245, 0.3299, 0.5169], ["Er", 0.8817, 0.0697, 0.3835], ["O", 0.2864, 0.7955, 0.3694], ["O", 0.6057, 0.7633, 0.8509], ["O", 0.506, 0.7572, 0.3864], ["Al", 0.2419, 0.4359, 0.2692], ["Al", 0.776, 0.2291, 0.8799], ["Al", 0.2732, 0.7149, 0.0057], ["Al", 0.3611, 0.9703, 0.0266], ["O", 0.1437, 0.6838, 0.5463], ["Al", 0.8739, 0.4852, 0.799], ["O", 0.1857, 0.3351, 0.3743], ["O", 0.3843, 0.2436, 0.7296], ["O", 0.4271, 0.0094, 0.5709], ["O", 0.5127, 0.9413, 0.053], ["Al", 0.9672, 0.901, 0.8186], ["O", 0.7635, 0.389, 0.8958], ["Al", 0.6219, 0.848, 0.3362], ["Al", 0.8444, 0.718, 0.9875], ["Al", 0.3099, 0.2083, 0.8657], ["O", 0.2987, 0.0259, 0.3621], ["O", 0.37, 0.3825, 0.1983], ["O", 0.7652, 0.8622, 0.9902], ["O", 0.0311, 0.9945, 0.9407], ["O", 0.729, 0.6162, 0.0179], ["Al", 0.239, 0.8887, 0.7903], ["Al", 0.0543, 0.7351, 0.1738], ["O", 0.1964, 0.4313, 0.6218], ["Al", 0.0634, 0.2783, 0.2692], ["O", 0.5909, 0.4145, 0.32], ["O", 0.4065, 0.4788, 0.7967], ["O", 0.982, 0.0578, 0.73], ["O", 0.6349, 0.8232, 0.6318], ["O", 0.9995, 0.4918, 0.4887], ["O", 0.0579, 0.6566, 0.3107], ["Al", 0.088, 0.5416, 0.6113], ["O", 0.9352, 0.2046, 0.5283], ["O", 0.3914, 0.1215, 0.9708], ["O", 0.6132, 0.0369, 0.867], ["Al", 0.7125, 0.4604, 0.0226], ["Al", 0.8018, 0.2306, 0.1434], ["O", 0.5532, 0.439, 0.0416], ["O", 0.7114, 0.1787, 0.0216], ["Al", 0.9841, 0.5108, 0.33], ["O", 0.2793, 0.8636, 0.9404], ["O", 0.2203, 0.6429, 0.8551], ["O", 0.499, 0.6147, 0.1933], ["O", 0.672, 0.8242, 0.1964], ["O", 0.7394, 0.569, 0.7574], ["Al", 0.3692, 0.6439, 0.783], ["Al", 0.8072, 0.8781, 0.1429], ["O", 0.7403, 0.3734, 0.4707], ["Al", 0.5851, 0.1463, 0.2786], ["Al", 0.0561, 0.8186, 0.5801], ["Al", 0.7216, 0.4697, 0.6205], ["Al", 0.1874, 0.6791, 0.3988], ["O", 0.2356, 0.1686, 0.5438], ["O", 0.7032, 0.6068, 0.5457], ["O", 0.1871, 0.2379, 0.1432], ["Al", 0.426, 0.4677, 0.9484], ["Al", 0.9019, 0.3562, 0.511], ["O", 0.2706, 0.0445, 0.7733], ["O", 0.3356, 0.7921, 0.7185], ["Al", 0.3496, 0.2391, 0.1082], ["O", 0.817, 0.89, 0.7563], ["O", 0.1103, 0.8768, 0.2161], ["O", 0.9322, 0.23, 0.9173], ["O", 0.9723, 0.5038, 0.9355], ["O", 0.2716, 0.0174, 0.1395], ["Al", 0.636, 0.6814, 0.7135], ["Al", 0.5576, 0.3497, 0.4672], ["O", 0.3392, 0.337, 0.9744], ["O", 0.5862, 0.3848, 0.6252], ["O", 0.9219, 0.3519, 0.339], ["Al", 0.8049, 0.6775, 0.4541], ["O", 0.762, 0.1847, 0.7376], ["O", 0.0087, 0.5735, 0.7376], ["Al", 0.337, 0.1088, 0.6522], ["Al", 0.6873, 0.9033, 0.8495], ["Er", 0.5683, 0.7448, 0.0454], ["O", 0.9053, 0.7518, 0.1302], ["O", 0.7391, 0.1784, 0.2774], ["O", 0.9608, 0.7511, 0.8923], ["O", 0.5034, 0.1788, 0.1504], ["O", 0.0933, 0.8514, 0.7305]]}, "run_times": ["r²SCAN and HSE06 on the channel's crystal in our DFT code (4 atoms): 11 s on 16 vCPUs (Intel Xeon).", "melt and quench of the insulator on the channel with PET-MAD, 10 runs (302 atoms): 884 to 2,356 s each on 16 vCPUs (AMD EPYC, Intel Xeon).", "r²SCAN relaxation of the stack in our DFT code, 10 runs (392 atoms): 350 to 906 s each on 16 vCPUs (Intel Xeon).", "melt, quench and vibrations of the glass with PET-MAD, on its energy's gradient, 6 runs (120 atoms): 4,378 to 6,152 s each on 4 vCPUs (AMD EPYC).", "r²SCAN relaxation of the glass in our DFT code, 6 runs (120 atoms): 99 to 386 s each on 16 vCPUs (AMD EPYC, Intel Xeon).", "levels of the glass in our DFT code, once with HSE06 and twice with dielectric-dependent PBE0, 6 runs (120 atoms): 188 to 374 s each on 16 vCPUs (AMD EPYC, Intel Xeon)."]}